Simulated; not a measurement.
{"material": "amorphous SiO₂/largely crystalline HfO₂ with an oxide layer of 50% Na and 50% Zr", "family": "dipole layers between amorphous silica and largely crystalline hafnia", "design": {"dopant": "Zr", "codopant": "Na", "share": 50}, "added_cations_1e14_per_cm2": {"Na": 3.63, "Zr": 3.63}, "method": "Learned potentials made this structure. NEP89 quenched the two films, and PET-MAD relaxed them, and then, with every mass set to 25 u, melted the middle of the stack at 5000 K, held it at 3200 K for 4.5 ps, cooled it to 1400 K in 9 ps and then to 100 K, and relaxed it. r²SCAN at 500 eV (PAW, Γ point, dipole correction) then relaxed it for up to 12 steps, towards 0.12 eV/Å. Atoms tagged 0 stayed where the potentials put them, and those tagged 2 moved as one body. The undoped stacks' and crystalline oxides' values were calculated beforehand in the DFT code, with the same PAW files. A threshold shift is the vacuum step of a blank, which is the same stack with a layer of HfO₂, less this stack's.", "check_against_measurements": "This method missed its check: for six elements, differences between mean shifts were 0.32 V off, where 0.25 was allowed and predicting no change gives 0.44. That supports a large change's direction, and not its size. The other quantities are unchecked. No measured shift was compared for Na. No measured shift was compared for Zr.", "limits": "There is no silicon channel, gate metal or fixed charge, and the layer was put at the interface by hand. The potentials have no explicit long-range electrostatics. PET-MAD's energies favour large dipoles more than r²SCAN's do, so it probably exaggerates differences between layers. The slab's free faces can set its gap. The melt's height is fixed by an assumed volume for each oxide, which the added thickness mostly repeats.", "note": "This is one small glass. Its step scatters from glass to glass by 0.6 to 1.2 V, depending on the layer, so only the mean of many is a prediction. A state's shares are as the DFT code divides it among the atoms, and another division would give other shares.", "zero_of_the_shifts": "The blank only adds HfO₂ to HfO₂, which should shift nothing, yet its vacuum step lies 0.26 ± 0.05 V from that of the stack with no layer, for an unknown cause. So the zero of these shifts is unsure by about that much, and those from the blank were mostly more negative than the measured ones.", "threshold_shift_of_all_cells_V": {"mean": -0.966, "standard_error": 0.083, "cells": 127, "mean_from_the_stack_with_no_layer": -0.701}, "r2SCAN": {"vacuum_step_hafnia_less_silica_eV": 1.895, "slab_gap_eV": 1.612, "highest_filled_state_shares": {"O": 0.96, "Si": 0.0, "Hf": 0.04, "Na": 0.0, "Zr": 0.0}, "lowest_empty_state_shares": {"O": 0.56, "Si": 0.44, "Hf": 0.0, "Na": 0.0, "Zr": 0.0}, "threshold_shift_V": -3.535, "largest_force_left_eV_per_angstrom": 0.119, "dopants": {"Na": {"effective_coordination_number": 3.49, "oxygen_bond_angstrom": 2.334, "share_of_its_oxygens_on_Si": 0.27, "share_of_its_oxygens_on_Hf": 0.67}, "Zr": {"effective_coordination_number": 5.27, "oxygen_bond_angstrom": 2.083, "share_of_its_oxygens_on_Si": 0.24, "share_of_its_oxygens_on_Hf": 0.81}}, "Si_O_Si_bridges": 44, "oxygens_on_one_Si": 7, "O_O_bonds": 0}, "HSE06_on_that_structure": {"vacuum_step_hafnia_less_silica_eV": 1.866, "slab_gap_eV": 2.599}, "structure_from_the_learned_potentials": {"cell_angstrom": [10.5, 10.5, 29.0], "elements": "O O Si O Si O Si O O O O Si O Si O O Si O O O O O O Si O O O O Si O O O Si Si Si O O Si O O Si O Si O O Si Si O O Si O Si Si O Si Si O O O O O O O O O O O Si O O Si Si O O Hf Hf O O O Hf Hf O O O O Hf Hf O Hf O Hf Hf O O O O O O O Hf Hf O O O O O O O O O Hf Hf O O O Hf Hf O O Hf O Hf O O O O Hf O Hf Hf O Hf Hf O O O O O Hf O Hf O O O O O Na Zr O O Zr O Zr Na Zr O O O O Na O Na", "tags": "000011001110110101010000001100001000010110110011101011110100011001001010111221221112122122212111212211112111122112121222212221112221122212121221111111111111111111", "positions_angstrom": [[2.664, 7.051, 7.666], [5.564, 3.476, 8.137], [6.219, 0.589, 7.167], [2.446, 10.055, 9.077], [4.813, 4.72, 13.182], [7.139, 10.25, 10.474], [6.163, 3.412, 6.637], [1.375, 8.033, 5.633], [8.296, 5.463, 12.994], [6.618, 6.724, 10.19], [0.208, 6.062, 12.092], [8.824, 4.387, 7.455], [5.053, 5.993, 12.146], [5.533, 2.426, 11.517], [7.292, 1.156, 8.28], [3.271, 4.244, 13.224], [5.41, 6.345, 6.144], [3.999, 7.159, 9.988], [6.736, 7.254, 5.834], [1.136, 7.962, 10.306], [0.376, 8.959, 7.885], [8.032, 5.595, 8.135], [9.531, 3.603, 8.695], [0.558, 3.048, 8.717], [3.46, 4.846, 8.716], [6.916, 9.828, 6.433], [5.387, 5.205, 14.61], [6.896, 2.361, 10.656], [0.179, 8.973, 6.286], [4.008, 6.889, 5.449], [3.392, 2.081, 8.738], [5.607, 4.732, 5.82], [9.726, 4.869, 12.898], [7.649, 8.38, 6.625], [3.836, 6.4, 8.593], [9.908, 4.815, 6.314], [5.872, 1.86, 6.17], [0.037, 10.057, 13.041], [5.21, 6.528, 7.742], [1.379, 9.662, 13.845], [10.301, 2.122, 11.246], [7.77, 8.082, 8.235], [5.29, 7.118, 11.025], [9.209, 7.057, 10.152], [9.162, 8.438, 5.987], [3.307, 0.58, 8.115], [7.908, 6.818, 9.223], [0.369, 0.822, 12.036], [9.822, 3.378, 12.12], [0.934, 4.253, 6.209], [10.481, 4.54, 14.347], [4.21, 3.451, 9.001], [7.665, 1.174, 9.87], [7.89, 2.012, 15.51], [1.438, 8.828, 9.044], [6.226, 10.027, 11.801], [0.987, 2.714, 5.587], [4.511, 3.29, 10.585], [1.383, 4.032, 7.738], [1.86, 5.415, 5.576], [4.829, 0.07, 7.863], [0.964, 2.755, 10.241], [9.211, 1.416, 10.233], [2.594, 0.757, 6.66], [7.766, 3.491, 6.655], [5.66, 3.322, 12.858], [0.278, 0.039, 5.78], [2.464, 6.873, 6.046], [5.355, 8.632, 11.626], [0.528, 1.597, 7.969], [10.317, 7.398, 11.286], [1.073, 1.298, 6.439], [3.963, 8.121, 17.369], [7.733, 1.366, 19.141], [6.063, 5.36, 18.719], [2.498, 8.886, 23.13], [1.028, 8.89, 21.736], [8.791, 8.956, 18.378], [8.998, 8.898, 21.529], [2.5, 1.885, 23.129], [4.763, 9.796, 16.38], [2.661, 2.211, 18.799], [5.093, 6.948, 19.805], [1.352, 0.138, 23.55], [7.917, 5.896, 19.06], [2.499, 5.383, 23.127], [10.416, 3.636, 22.014], [1.926, 5.737, 18.826], [7.753, 5.388, 23.114], [3.797, 7.135, 23.5], [5.162, 7.137, 22.024], [9.593, 2.003, 19.001], [3.796, 0.136, 23.505], [5.325, 3.724, 19.892], [9.722, 6.483, 17.185], [4.794, 8.337, 14.934], [8.999, 1.887, 21.532], [4.159, 5.512, 17.786], [1.031, 5.385, 21.731], [5.16, 0.137, 22.027], [2.663, 4.064, 17.906], [9.6, 0.099, 14.257], [6.247, 3.519, 17.562], [0.005, 7.216, 19.834], [3.745, 8.891, 21.544], [6.763, 9.577, 16.712], [0.305, 0.345, 19.78], [0.701, 9.092, 16.921], [2.996, 0.126, 15.886], [6.274, 8.888, 21.731], [5.163, 3.636, 22.024], [7.627, 10.375, 15.002], [10.41, 3.631, 19.875], [6.276, 1.885, 21.737], [6.365, 6.544, 16.967], [10.418, 7.137, 22.013], [0.198, 8.969, 18.829], [9.049, 7.14, 23.482], [6.606, 0.135, 23.549], [7.751, 8.888, 23.116], [9.002, 5.389, 21.529], [3.286, 7.266, 19.014], [1.352, 3.637, 23.551], [9.048, 0.14, 23.492], [3.748, 1.884, 21.543], [8.395, 8.394, 15.191], [9.74, 2.896, 15.954], [5.127, 1.232, 17.361], [7.754, 1.886, 23.12], [10.414, 0.14, 22.017], [3.796, 3.632, 23.5], [5.618, 2.517, 15.914], [5.902, 1.991, 19.05], [6.276, 5.388, 21.73], [6.607, 3.64, 23.545], [1.355, 7.134, 23.545], [2.371, 9.208, 19.214], [9.047, 3.638, 23.485], [9.838, 5.471, 18.903], [3.748, 5.383, 21.544], [2.756, 0.643, 19.889], [1.03, 1.888, 21.735], [6.608, 7.139, 23.544], [4.8, 0.369, 19.853], [10.018, 8.738, 12.155], [2.626, 5.91, 15.42], [0.601, 7.103, 15.518], [8.079, 7.698, 16.99], [10.244, 1.304, 17.14], [9.163, 3.609, 17.716], [2.059, 4.013, 14.83], [1.102, 3.993, 16.77], [1.078, 0.169, 15.708], [7.138, 7.115, 13.759], [4.467, 6.59, 15.895], [7.101, 9.875, 13.11], [5.167, 0.834, 11.85], [3.685, 3.314, 16.056], [0.963, 2.154, 14.961], [7.304, 9.468, 19.799], [5.626, 0.698, 14.942], [3.622, 9.939, 13.542]]}, "structure_after_r2SCAN": {"cell_angstrom": [10.5, 10.5, 29.0], "elements": "O O Si O Si O Si O O O O Si O Si O O Si O O O O O O Si O O O O Si O O O Si Si Si O O Si O O Si O Si O O Si Si O O Si O Si Si O Si Si O O O O O O O O O O O Si O O Si Si O O Hf Hf O O O Hf Hf O O O O Hf Hf O Hf O Hf Hf O O O O O O O Hf Hf O O O O O O O O O Hf Hf O O O Hf Hf O O Hf O Hf O O O O Hf O Hf Hf O Hf Hf O O O O O Hf O Hf O O O O O Na Zr O O Zr O Zr Na Zr O O O O Na O Na", "tags": "000011001110110101010000001100001000010110110011101011110100011001001010111221221112122122212111212211112111122112121222212221112221122212121221111111111111111111", "positions_angstrom": [[2.664, 7.051, 7.666], [5.564, 3.476, 8.137], [6.219, 0.589, 7.167], [2.446, 10.055, 9.077], [4.818, 4.779, 13.138], [7.135, 10.265, 10.428], [6.163, 3.412, 6.637], [1.375, 8.033, 5.633], [8.28, 5.549, 12.732], [6.603, 6.739, 10.15], [0.242, 6.044, 12.015], [8.824, 4.387, 7.455], [5.058, 6.03, 12.09], [5.553, 2.455, 11.514], [7.292, 1.156, 8.28], [3.285, 4.308, 13.103], [5.41, 6.345, 6.144], [3.999, 7.19, 9.963], [6.736, 7.254, 5.834], [1.115, 7.985, 10.322], [0.376, 8.959, 7.885], [8.032, 5.595, 8.135], [9.531, 3.603, 8.695], [0.558, 3.048, 8.717], [3.46, 4.846, 8.716], [6.916, 9.828, 6.433], [5.415, 5.281, 14.543], [6.918, 2.388, 10.649], [0.179, 8.973, 6.286], [4.008, 6.889, 5.449], [3.392, 2.081, 8.738], [5.607, 4.732, 5.82], [9.693, 4.902, 12.796], [7.649, 8.38, 6.625], [3.836, 6.4, 8.593], [9.908, 4.815, 6.314], [5.872, 1.86, 6.17], [0.037, 10.08, 13.004], [5.21, 6.528, 7.742], [1.38, 9.696, 13.797], [10.312, 2.121, 11.223], [7.77, 8.082, 8.235], [5.294, 7.163, 11.002], [9.219, 7.077, 10.119], [9.162, 8.438, 5.987], [3.307, 0.58, 8.115], [7.907, 6.82, 9.226], [0.401, 0.791, 11.931], [9.8, 3.38, 12.066], [0.934, 4.253, 6.209], [10.374, 4.639, 14.268], [4.21, 3.451, 9.001], [7.672, 1.19, 9.869], [7.906, 2.199, 15.373], [1.383, 8.888, 9.094], [6.233, 10.062, 11.772], [0.987, 2.714, 5.587], [4.53, 3.302, 10.57], [1.383, 4.032, 7.738], [1.86, 5.415, 5.576], [4.829, 0.07, 7.863], [0.982, 2.77, 10.228], [9.225, 1.429, 10.187], [2.594, 0.757, 6.66], [7.766, 3.491, 6.655], [5.675, 3.365, 12.843], [0.278, 0.039, 5.78], [2.464, 6.873, 6.046], [5.364, 8.678, 11.566], [0.528, 1.597, 7.969], [10.291, 7.403, 11.295], [1.073, 1.298, 6.439], [3.955, 8.336, 17.195], [7.784, 1.652, 18.966], [6.135, 5.666, 18.53], [2.608, 9.242, 22.933], [1.138, 9.245, 21.54], [8.878, 9.222, 18.21], [9.109, 9.253, 21.332], [2.61, 2.24, 22.932], [4.788, 10.014, 16.251], [2.768, 2.453, 18.643], [5.182, 7.272, 19.579], [1.463, 0.494, 23.354], [8.002, 6.279, 18.785], [2.609, 5.738, 22.93], [10.526, 3.992, 21.817], [1.924, 5.98, 18.634], [7.863, 5.744, 22.917], [3.907, 7.491, 23.303], [5.272, 7.493, 21.827], [9.645, 2.301, 18.876], [3.906, 0.492, 23.308], [5.441, 4.047, 19.697], [9.848, 6.716, 16.998], [4.811, 8.543, 14.79], [9.109, 2.243, 21.335], [4.189, 5.767, 17.66], [1.141, 5.741, 21.534], [5.27, 0.492, 21.83], [2.705, 4.294, 17.769], [9.623, 0.249, 14.157], [6.28, 3.785, 17.345], [0.115, 7.531, 19.656], [3.855, 9.246, 21.347], [6.775, 9.756, 16.623], [0.382, 0.676, 19.612], [0.784, 9.358, 16.813], [3.04, 0.361, 15.701], [6.384, 9.244, 21.534], [5.273, 3.992, 21.827], [7.641, 10.537, 14.934], [10.52, 3.946, 19.677], [6.387, 2.241, 21.54], [6.392, 6.762, 16.739], [10.528, 7.493, 21.816], [0.263, 9.299, 18.712], [9.16, 7.496, 23.285], [6.716, 0.491, 23.352], [7.862, 9.244, 22.919], [9.112, 5.745, 21.332], [3.323, 7.502, 18.869], [1.462, 3.993, 23.354], [9.158, 0.496, 23.295], [3.859, 2.24, 21.346], [8.433, 8.562, 15.1], [9.735, 3.118, 15.835], [5.192, 1.469, 17.186], [7.864, 2.242, 22.923], [10.524, 0.496, 21.82], [3.907, 3.988, 23.303], [5.661, 2.742, 15.738], [5.965, 2.294, 18.856], [6.387, 5.744, 21.533], [6.717, 3.996, 23.348], [1.465, 7.49, 23.348], [2.46, 9.485, 19.049], [9.157, 3.994, 23.288], [9.972, 5.779, 18.746], [3.858, 5.739, 21.347], [2.862, 0.895, 19.748], [1.14, 2.244, 21.538], [6.718, 7.495, 23.347], [4.896, 0.668, 19.667], [9.989, 8.741, 12.154], [2.653, 6.099, 15.237], [0.765, 7.437, 15.436], [8.162, 7.874, 16.919], [10.295, 1.551, 17.01], [9.173, 3.867, 17.566], [2.071, 4.166, 14.733], [1.141, 4.178, 16.646], [1.111, 0.403, 15.588], [7.208, 7.099, 13.836], [4.477, 6.807, 15.755], [7.145, 9.958, 13.043], [5.165, 0.864, 11.789], [3.688, 3.527, 15.923], [0.992, 2.346, 14.793], [7.323, 9.79, 19.551], [5.678, 0.864, 14.794], [3.608, 10.134, 13.484]]}, "run_times": ["melt and quench of 2 cells with the learned potential PET-MAD, 64 runs (162 atoms): 2,088 to 6,656 s each on 4 vCPUs (AMD EPYC, Intel Xeon).", "r²SCAN relaxation, 127 runs (162 atoms): 109 to 982 s each on 16 vCPUs (AMD EPYC, Intel Xeon).", "HSE06 single point, 4 runs (162 atoms): 477 to 1,001 s each on 16 vCPUs (AMD EPYC, Intel Xeon)."]}